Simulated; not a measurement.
{"formula": "BaMgAlGe2", "space_group": "I-4m2", "property": "plasma frequency and Fermi velocity", "method": {"name": "r²SCAN", "program": "The DFT code and BoltzTraP2 26.3.1", "known_error": "In our tests on 28 metals, its plasma frequencies missed the measured ones by 13% in the median and were mostly too high, most of all in the magnets Fe and FeSn, at 1.7 and 2.6 times the measured."}, "notes": ["BoltzTraP2 interpolated the bands from 161 irreducible k-points. The sums over the Fermi surface are at 300 K, without spin–orbit coupling. The plasma frequency is Drude's, unscreened. All electrons are taken to have one mean free path λ, which isn't calculated. Correlations that make electrons heavier are left out."], "structure": {"cell": {"a": 4.42, "c": 12.285}, "sites": [["Ba", "2a", 0, 0, 0], ["Mg", "2c", 0, 0.5, 0.25], ["Al", "2d", 0, 0.5, 0.75], ["Ge", "4e", 0, 0, 0.3755]], "relaxed_in": "r²SCAN", "starting_structure": "a calculated one from the Alexandria database"}, "values": {"plasma_frequency_eV": 3.75, "rms_fermi_velocity_1e5_m_per_s": 5.87, "resistivity_times_mean_free_path_1e-16_ohm_m2": 22.5, "lowest_plasma_frequency_eV": 2.94, "highest_plasma_frequency_eV": 4.99, "resistivity_times_mean_free_path_along_best_axis_1e-16_ohm_m2": 13.6, "resistivity_times_mean_free_path_along_worst_axis_1e-16_ohm_m2": 33.2}, "ground_state": {"method": "r²SCAN", "program": "dft", "energy_above_hull_meV_per_atom": 37, "magnetic_order": "none"}, "notes_on_the_results": {"notes": ["The plasma frequency is 2.94 eV in the ab plane and 4.99 along c, with a root mean square of 3.75. On their own k-mesh, these sums have 0.37 states per eV and atom at the Fermi level.", "The resistivity times λ is 33.2 × 10⁻¹⁶ Ω m² in the ab plane and 13.6 along c, with a harmonic mean of 22.5."]}, "run_times": {"this_property": ["r²SCAN single point with band energies, 3 runs (5 atoms, 400 k-points): from 17 s (bands at 87 k-points) to 23 s (bands at 320 k-points) on 4 vCPUs (AMD EPYC), summing to 61 s.", "BoltzTraP2, band interpolation and Boltzmann transport, 2 runs (5 atoms, 5 bands): 5 s (87 irreducible k-points) and 6 s (161 irreducible k-points) on 4 vCPUs (AMD EPYC).", "Together these used 4.8 vCPU-minutes."]}}